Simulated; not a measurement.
{"formula": "BiCuO2", "space_group": "P2_1/m", "property": "point defect", "of": {"defect": "F on O's site", "site": ["O", "2e", 0.1248, 0.25, 0.6964]}, "method": {"name": "r²SCAN+rVV10 supercell at one k-point, searched from several starting structures in PBEsol, corrected for its size, and set against HSE06's band edges", "program": "VASP 6.6.1, with our DFT code for the band edges and the permittivity, and pydefect 0.10.1 for the correction"}, "notes": ["Charges from +1 to −1 were calculated, in a supercell of 64 atoms whose images lie 9.7 Å apart. There, at one mean-value k-point, away from Γ, VASP relaxed eleven defect structures with PBEsol, and then, with r²SCAN+rVV10, the best at each charge that the defect held. A relaxation stops, often at its first step in the second functional, once it is predicted to gain under 4 meV more in the first or 8 meV in the second, and that gain is counted. One that runs out of steps may have up to 50 meV left. The size correction (after Kumagai and Oba) uses a static permittivity of 7 to 37 by axis. Of two sites it is on the one that is lowest at a charge of +1, by 0.03 eV in PBEsol. Its other charges were started only there, and on another site its levels may differ.", "The remaining notes are on the crystal's structure and ground state.", "r²SCAN binds monovalent Cu in oxides too weakly against divalent Cu and the metal, by about 0.1 eV for each Cu atom in our test against measurement. So it makes Cu₂O unstable against CuO and Cu, though the real one is stable.", "r²SCAN+rVV10 puts Cu's and Ag's filled d levels too high, so such a compound's gap is typically 0.8 to 1.5 eV too narrow, and can close."], "caution": "Some of these results are doubtful; see the notes after them.", "structure": {"cell": {"a": 6.019, "b": 3.559, "c": 6.624, "beta": 117.71}, "sites": [["Bi", "2e", 0.0864, 0.25, 0.2723], ["Cu", "2e", 0.4667, 0.25, 0.8393], ["O", "2e", 0.1248, 0.25, 0.6964], ["O", "2e", 0.7994, 0.25, 0.9205]], "relaxed_in": "r²SCAN+rVV10", "starting_structure": "a calculated one from the Materials Project"}, "values": {"host_band_gap_eV": 1.83, "stable_charges": [1, -1], "transition_levels": [{"charges": "+1/-1", "above_valence_band_eV": 1.63, "below_conduction_band_eV": 0.2}], "formation_energy_with_fermi_level_at_valence_band_top_eV": {"+1": -0.23, "-1": 3.02}, "formation_energy_with_fermi_level_in_mid_gap_eV": 0.68, "growth_for_these_energies": {"favours_the_defect": "most", "chemical_potentials_from_elements_at_0_K_eV": {"F": -3.39, "O": -1.6}, "in_equilibrium_with": ["the phases into which the crystal would decompose, in its place", "elemental Cu", "solid Bi₂CuO₄ from the Materials Project", "solid BiOF from the Materials Project"]}}, "ground_state": {"method": "r²SCAN+rVV10", "program": "our DFT code", "energy_above_hull_meV_per_atom": 63, "magnetic_order": "none"}, "notes_on_the_results": {"notes": ["Aligned by the mean electrostatic potential, HSE06's valence-band top lies 0.66 eV below r²SCAN+rVV10's, and its conduction-band bottom 0.21 eV above r²SCAN+rVV10's, whose gap is 0.96 eV with the supercell's settings. These values leave out spin–orbit coupling, which narrows the ground state's gap by 0.07 eV. Unless it is said below, a deep level stays put while those edges move, so its depth changes by that edge's shift.", "The level (+1/−1) takes more than one electron at once (negative U), and there the charge 0 lies 0.19 eV higher by a hydrogen-like estimate.", "At a charge of +1, it has 1 Cu at 1.87 Å and 1 Bi at 2.45 Å, where O had 1 Cu at 1.82 Å and 2 Bi at 2.25 Å (of which 1 Bi is now 2.45 Å away). At a charge of −1, it has 3 Cu at 2.52 to 2.97 Å, 3 Bi at 2.54 to 2.65 Å and 5 O at 2.79 to 3.01 Å, where O had 1 Cu at 1.82 Å, 3 Bi at 2.25 to 2.71 Å and 1 O at 2.92 Å (of which 2 Bi are now 3.56 to 4.89 Å away), and lies 3.0 Å off the site.", "These energies put the crystal 63 meV per atom above its competing phases of other formulas, so it is taken as level with them, which narrows the chemical potentials' range or fixes them.", "At a charge of −1 the extra electrons spread widely from each of the search's usual starting structures that settled in PBEsol, whose conduction band lies too low. So three distorted starting structures were relaxed again at a k-point where that band lies 0.46 eV higher. The lowest structure that kept those electrons localised was relaxed in r²SCAN+rVV10 at the usual k-point, and kept them there too.", "F₂ and O₂ are taken as no richer than at 1000 K and 1 bar, and all else is at 0 K. With the Fermi level less than 0.23 eV above the valence-band top its energy is below zero, so it would form until it had pushed the Fermi level back. No growth is in equilibrium with so unstable a crystal. Its own atoms' chemical potentials are on average 0.06 eV higher than those that are used, and one element's may be many times that, which would shift the formation energies, but not the levels.", "At a charge of −1 it has moved so far that it is really an interstitial beside a vacancy. Only the nearest neighbours are listed, so longer bonds may be left out.", "The remaining notes are on the crystal's structure and ground state.", "Learned potentials relaxed some other structures of this formula and put them higher, and DFT didn't calculate them, so one may still be lower."], "on_the_method": {"known_error": "Twenty donors' levels were 0.15 eV from measured ones on average, but the seven deeper than 0.1 eV were 0.4 off and the worst 1.4; formation energies were 0.5 eV off for Schottky and Frenkel pairs, nearly all in halides, and a like calculation of neutral oxygen vacancies was 0.8 eV off."}}, "run_times": {"this_property": ["Our DFT code, r²SCAN single point, 2 runs (8 atoms): 7 s (80 k-points) and 12 s (288 k-points) on 4 vCPUs (AMD EPYC).", "Our DFT code, r²SCAN single point with band energies, 3 runs (8 atoms, 80 k-points): from 9 s (bands at 42 k-points) to 17 s (bands at 153 k-points) on 4 vCPUs (AMD EPYC), summing to 35 s.", "Our DFT code, HSE06 single point with band energies (8 atoms, 128 k-points, bands at 2 k-points): 60 s on 16 vCPUs (AMD EPYC).", "Our DFT code, r²SCAN single point with band energies (8 atoms, 150 k-points, bands at 4 k-points): 9 s on 4 vCPUs (AMD EPYC).", "Our DFT code, r²SCAN DFPT Γ-point phonons, permittivity and Born charges with their ground state (8 atoms, 180 k-points, further k-points of its own for the field's response): 44 s on 16 vCPUs (AMD EPYC).", "pydefect, finite-size charge corrections, 11 runs: 2 to 3 s each on 4 vCPUs, summing to 25 s.", "Its runs, timed or not, include those on the perfect crystal, and any on an element, but not those behind its hull of competing phases."]}}